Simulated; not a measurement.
{"formula": "Ti17Al12", "space_group": "I-43m", "property": "electric field gradients and quadrupole couplings", "method": {"name": "r²SCAN", "program": "dft", "known_error": "In our tests on 74 crystals, none a known magnet or with a U, 83 quadrupole couplings lay typically 10% from the measured ones, but small ones can be far off, and in four salts with nearly degenerate d orbitals Fe's Mössbauer splittings were mostly 1.6 to 3 times too large."}, "notes": ["The gradients are for atoms at rest. Vzz is the tensor's principal value of largest size. A coupling is the size of eQVzz/h, for the isotope's tabulated quadrupole moment Q (Stone, IAEA, INDC(NDS)-0833, 2021). A site's number counts its element's sites in the structure's order.", "The gradients are those of the magnetic state, whose order, uneven filling of the orbitals or slight distortion can give a site a gradient or an asymmetry that the structure's symmetry forbids. Where it makes a site's atoms differ, the largest is given. An NQR line leaves out the hyperfine field of that order, which would split it.", "The remaining notes are on the crystal's structure and ground state.", "r²SCAN can give a metal moments that are too large, or that the real one lacks, and can choose the wrong order."], "caution": "Some of these results are doubtful; see the notes after them.", "values": {"sites": {"Ti1": {"Vzz_1e21_V_per_m2": 0.0}, "Ti2": {"Vzz_1e21_V_per_m2": 2.4, "asymmetry": 0.0, "isotope": "49Ti", "quadrupole_coupling_size_MHz": 14.3, "highest_NQR_line_MHz": 3.07}, "Ti3": {"Vzz_1e21_V_per_m2": -3.49, "asymmetry": 0.66, "isotope": "49Ti", "quadrupole_coupling_size_MHz": 20.8, "highest_NQR_line_MHz": 4.26}, "Al": {"Vzz_1e21_V_per_m2": 1.36, "asymmetry": 0.28, "Vzz_axis": "at 26° to its shortest bond (to Al)", "isotope": "27Al", "quadrupole_coupling_size_MHz": 4.83, "highest_NQR_line_MHz": 1.43}}}, "structure": {"cell": {"a": 9.875}, "sites": [["Ti", "2a", 0, 0, 0], ["Ti", "8c", 0.1772, 0.1772, 0.1772], ["Ti", "24g", 0.1375, 0.1375, 0.4534], ["Al", "24g", 0.0919, 0.0919, 0.7175]], "relaxed_in": "r²SCAN", "starting_structure": "a calculated one from the Open Quantum Materials Database"}, "ground_state": {"method": "r²SCAN", "program": "dft", "energy_above_hull_meV_per_atom": 23, "magnetic_order": "antiferromagnetic"}, "notes_on_the_results": {"notes": ["By Löwdin's projections, Al's p orbital along the axis of Vzz holds 0.78 electrons, and the two across it 0.94 each on average. These counts move charge from anions to cations, so they compare only between sites with like neighbours, and to about 0.03 electron. In our tests an imbalance of under 0.2 electron followed the gradient poorly.", "At Ti2 and Ti3, a coarser mesh of k-points may change the gradient by up to a quarter, or by 0.04 × 10²¹ V/m² where it is small."]}, "run_times": {"this_property": ["r²SCAN single point with electric field gradients, 2 runs (58 atoms, spin-polarised): 2.5 min (54 k-points) and 2.8 min (108 k-points) on 16 vCPUs (Intel Xeon).", "r²SCAN single point (58 atoms, 5×5×5 k-mesh, spin-polarised): 2.0 min on 16 vCPUs (AMD EPYC).", "Together these used 2.0 vCPU-hours."]}}